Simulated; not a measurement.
{"formula": "Fe3O4", "space_group": "Imma", "property": "the electronic and static permittivities, Born charges and optical vibrations at Γ", "method": {"name": "the dielectric response, starting from the crystal as relaxed in r²SCAN+U (U = 2.5 eV on Fe)", "program": "our DFT code", "run_in": "r²SCAN+U, with HSE06's ε∞", "as_run": ["Our DFT code calculated the vibrations at Γ and the Born charges in r²SCAN+U, from the forces and the Berry phases with atoms moved, for the relaxed crystal, in its magnetic order. Perturbation theory here doesn't take that functional with spin, so the electronic permittivity is HSE06's, on the same structure. In our tests HSE06's electronic permittivity was 5% below the measured one in MnO, and 7 to 25% below PBEsol+U's in four oxides."], "by_quantity": ["birefringence: HSE06, on the structure from r²SCAN+U, of the electrons alone, at long wavelengths; in size", "electronic permittivity: HSE06, on the structure from r²SCAN+U", "refractive index: HSE06, on the structure from r²SCAN+U, of the electrons alone, at long wavelengths"], "in_general": "Perturbation theory gives the electronic permittivity and, except in most magnets, the Born charges. Where it can't take the ground state's functional, another stands in. Harmonic vibrations give the ions' part. Against measurements, r²SCAN's electronic permittivity was typically 5% off (HSE06's 2%), at worst 31% high or 66% low, and the top frequency 3%. Across 120 crystals, r²SCAN's static permittivity was typically 4% off below 20, and 21% above. Our DFT code gives the electrons' response and force constants. A repeat uses VASP. Our own scripts take slopes where runs give only forces or Berry phases, impose symmetry and sum rules, find the modes, and apply Gonze and Lee's formulas."}, "notes": ["Our DFT code calculated the vibrations at Γ and the Born charges in r²SCAN+U, from the forces and the Berry phases with atoms moved, for the relaxed crystal, in its magnetic order. Perturbation theory here doesn't take that functional with spin, so the electronic permittivity is HSE06's, on the same structure. In our tests HSE06's electronic permittivity was 5% below the measured one in MnO, and 7 to 25% below PBEsol+U's in four oxides."], "caution": "Some of these results are doubtful; see the notes after them.", "values": {"electronic_permittivity": "6.03 (in HSE06, on the structure from r²SCAN+U)", "static_permittivity": null, "refractive_index": "2.455 (in HSE06, on the structure from r²SCAN+U)", "birefringence": "0.151 (in HSE06, on the structure from r²SCAN+U)", "lowest_optical_vibration_at_Γ_in_cm⁻¹": "-288 (in r²SCAN+U)", "highest_vibration_at_Γ_without_the_longitudinal_shift_in_cm⁻¹": "680 (in r²SCAN+U)", "highest_vibration_at_Γ_with_the_longitudinal_shift_in_cm⁻¹": 688}, "structure": {"cell": {"a": 5.914, "b": 5.979, "c": 8.506}, "sites": [["Fe", "4a", 0, 0, 0], ["Fe", "4c", 0.25, 0.25, 0.25], ["Fe", "4e", 0, 0.25, 0.6309], ["O", "8h", 0, 0.0041, 0.2382], ["O", "8i", 0.2358, 0.25, 0.9982]], "relaxed_in": "r²SCAN+U (U = 2.5 eV on Fe)", "starting_structure": "a measured one from the Crystallography Open Database"}, "notes_on_the_results": {"notes": ["Electronic permittivity ε∞, with the ions held: 5.63 along a, 6.09 along b and 6.37 along c, with a mean of 6.03. Well below the gap and above the vibrations, the mean gives a refractive index of 2.455, and the birefringence is 0.151.", "Born charges in e, as means over directions: Fe1 +4.03 (principal values +3.36, +4.24 and +4.50), Fe2 +1.92 (principal values +1.50, +2.05 and +2.21), Fe3 +3.23, O1 −2.25 (principal values −3.19, −1.85 and −1.71), O2 −2.35 (principal values −3.15, −2.26 and −1.63).", "The static permittivity is too unsure to count as a result. A vibration at Γ is imaginary, at 288i cm⁻¹, so in r²SCAN+U the crystal would distort, unless zero-point motion or heat holds it. The ions' response holds only at a minimum. Moving the atoms along the vibration at 288i cm⁻¹ would lower the space group to C2/c. As calculated, the static permittivity would be 13.2 along a, 18.8 along b and 14.4 along c, with a mean of 15.5.", "Optical vibrations at Γ, without the longitudinal shift, run from 288i to 680 cm⁻¹, and number 39. Other imaginary ones lie at 210i cm⁻¹. The lowest one's kinetic energy is 100% O, and the highest one's 100% O. With the field that a long polar wave brings, the highest frequency in any direction is 688 cm⁻¹, and that vibration's kinetic energy is 79% O and 21% Fe.", "By site, the lowest vibration's kinetic energy is 99% O1.", "For comparison, the crystal was relaxed again and calculated wholly in PBEsol, with a U of 3.5 eV on Fe. Its volume there is 1.1% smaller. That gives a mean electronic permittivity of 8.19 and no firm static one, with the lowest vibration at 193i cm⁻¹."], "on_the_method": {"caveats": ["The static permittivity is too unsure to count as a result. A vibration at Γ is imaginary, at 288i cm⁻¹, so in r²SCAN+U the crystal would distort, unless zero-point motion or heat holds it.", "Other imaginary ones lie at 210i cm⁻¹."]}}, "run_times": {"this_calculation": ["Our DFT code, r²SCAN+U finite-difference Γ-point phonons with their ground state (14 atoms, 245 k-points, spin-polarised): 20 min on 16 vCPUs (Intel Xeon).", "Our DFT code, r²SCAN+U single point with Berry-phase polarisation, 16 runs (14 atoms, 7×7×7 k-mesh, spin-polarised): 55 s to 5.0 min each on 16 vCPUs, summing to 40 min.", "Our DFT code, HSE06 single point (14 atoms, 72 k-points, spin-polarised): 97 min on 16 vCPUs (AMD EPYC).", "Our DFT code, HSE06 DFPT permittivity and Born charges with their ground state (14 atoms, 72 k-points, 288-point k-mesh for the field's response in a reduced basis, 2×2×2 k-mesh for the exact exchange in that response, spin-polarised): 4.2 h on 32 vCPUs (Intel Xeon).", "Our DFT code, PBEsol+U single point, 5 runs (14 atoms, spin-polarised): from 13 s (48 k-points, light settings) to 2.7 min (384 k-points) on 4 vCPUs (Intel Xeon), summing to 4.3 min.", "Our DFT code, PBEsol+U search for the lowest filling of the orbitals, 2 runs (14 atoms, 16 k-points, spin-polarised, light settings): 4 to 70 s each on 4 vCPUs.", "Our DFT code, PBEsol+U relaxation, 2 runs (14 atoms, spin-polarised): 18 s (300 k-points, 2 steps) and 41 s (5×5×5 k-mesh, 10 steps) on 16 vCPUs (AMD EPYC).", "Our DFT code, PBEsol+U single point with band energies (14 atoms, 300 k-points, bands at 154 k-points, spin-polarised): 16 s on 16 vCPUs (AMD EPYC).", "Our DFT code, PBEsol+U single point with band energies (14 atoms, 300 k-points, bands at 16 k-points, spin-polarised): 59 s on 4 vCPUs (Intel Xeon).", "Our DFT code, PBEsol+U DFPT Γ-point phonons, permittivity and Born charges with their ground state (14 atoms, 300 k-points, 1,200-point k-mesh for the field's response in a reduced basis, spin-polarised): 20 min on 16 vCPUs (AMD EPYC).", "Together these used 182 vCPU-hours."]}}